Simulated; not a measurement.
{"formula": "NaBe2GaF8", "space_group": "C2/m", "property": "band gap", "method": {"name": "HSE06, without phonons or spin–orbit coupling, but for the values that name the coupling", "program": "dft"}, "notes": ["Coordinates of k are in the reciprocal axes of the conventional cell."], "structure": {"cell": {"a": 7.773, "b": 5.231, "c": 6.933, "beta": 89.36}, "sites": [["Na", "2a", 0, 0, 0], ["Be", "4i", 0.3608, 0, 0.2763], ["Ga", "2c", 0, 0, 0.5], ["F", "4i", 0.2372, 0, 0.4576], ["F", "4i", 0.2776, 0, 0.0878], ["F", "8j", 0.0228, 0.2519, 0.6963]], "relaxed_in": "r²SCAN", "starting_structure": "a calculated one from the Alexandria database"}, "values": {"band_gap_eV": 8.09, "gap_type": "indirect", "valence_top_at": "zone-boundary point k = (0, 0, 0.5)", "conduction_bottom_at": "Γ", "least_direct_gap_eV": 8.13, "least_direct_gap_at": "Γ", "band_gap_with_spin_orbit_eV": 8.09}, "ground_state": {"method": "r²SCAN", "program": "dft", "energy_above_hull_meV_per_atom": 39, "band_gap_eV": 6.61, "magnetic_order": "none"}, "notes_on_the_results": {"notes": ["Spin–orbit coupling doesn't change the gap in r²SCAN on this structure, and so is taken not to change HSE06's."], "on_the_method": {"known_error": "In our tests on 19 halides to which it gave over 6 eV, HSE06 was 2 eV narrower than the measured gap on average."}}, "run_times": {"this_property": ["HSE06 single point with band energies (12 atoms, 48 k-points, bands at 3 k-points): 19 s on 16 vCPUs (Intel Xeon).", "r²SCAN+SOC single point with band energies (12 atoms, 60 k-points, with a search for the band edges over many further k-points): 14 s on 16 vCPUs (Intel Xeon).", "Together these used 8.8 vCPU-minutes.", "Of these, the runs added for a study of the band edges with spin–orbit coupling (methods run: r²SCAN+SOC) used 3.7 vCPU-minutes.", "A calculation may also rest on runs that weren't added for it."]}}